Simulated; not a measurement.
{"reaction": "IrCp(chd) → IrCp + chd", "what": "Loss of chd from (1,3-cyclohexadiene)(cyclopentadienyl)iridium as a neutral molecule, in the gas", "ligands": {"Cp": "cyclopentadienyl", "chd": "1,3-cyclohexadiene"}, "about": "Each species is calculated as one uncharged molecule in vacuum, in its lowest form found, whatever its form in a real solid, liquid or vapour. Molecules are chosen to fill series, and some have never been made.", "series": ["Loss of chd from MCp(chd) as a neutral molecule, in the gas", "Loss of L from IrCpL as a neutral molecule, in the gas", "Loss of chd from Ir(chd)Z as a neutral molecule, in the gas"], "method": {"program": "The DFT code, in Gaussian basis sets, with all electrons and scalar relativity (X2C).", "structures": "Shapes, conformers and spins were searched with the learned potential OrbMol-v2. The lowest few of each spin were then relaxed in PBE0-D3(BJ), which also gave the harmonic vibrations. That used x2c-TZVPPall on C and H, and the energies' basis on other atoms.", "energies": "Single points on those structures, each with a search for lower electronic states, in x2c-TZVPPall (quadruple zeta from K on) with added diffuse functions, and with no counterpoise correction. Open shells are unrestricted, and so is a singlet where that lowers it. Each species has the spin that is lowest in ωB97M-V, which is the main method. ωB97M(2) is a double hybrid. Its second-order term can fail badly for a partly filled d shell, above all in the first row.", "CCSD(T)": "On restricted Hartree–Fock orbitals, in x2c-TZVPPall, plus MP2's change on going to x2c-QZVPPall with added diffuse functions. Hf to Hg instead have cc-pwCVTZ-PP and cc-pwCVQZ-PP, with core potentials. The valence is correlated, with any shells just under it, and the rest is frozen. It isn't extrapolated to a complete basis.", "thermal_terms": "An ideal gas at 1 bar, of rigid rotors with PBE0-D3(BJ)'s unscaled harmonic vibrations. The entropy of modes under about 100 cm⁻¹ is damped by Grimme's formula. Only one conformer counts, so entropies and free energies of floppy molecules are rough. All the methods share these terms, and the spin–orbit shift.", "charges_and_bond_orders": "Intrinsic charges and spin populations come from the DFT code's own form of intrinsic atomic orbitals, and bond orders are Wiberg–Mayer indices in similar orbitals.", "spin_orbit_coupling": "Its shift is that of self-consistent two-component PBE0, in a triple-zeta basis with spin–orbit core potentials on heavy atoms. A light degenerate radical has its first-order lowering instead, and a free F, Cl or Br atom has its hydride's shift plus that lowering (an atom's from the DFT code's built-in PBE atom)."}, "check_against_measurements": "This reaction counts as unchecked, as the check had too few cases like it. On 25 measured binding enthalpies of neutral ligands (mostly CO on transition metals, and amines and ethers on group 13), ωB97M-V is off by a mean of 13 kJ/mol (12%), and misses the marks that were set beforehand.", "check_of_the_search": "Of 139 random reactions that were searched again, with 2.5 times the effort and other random starts, 0 of 263 species and 2 of 32 saddles came out over 4 kJ/mol lower. The largest fall in a barrier was 41 kJ/mol (13%). The reaction enthalpies moved by a mean of 0.1 kJ/mol (0.04%). That leaves out 1 whose repeat hadn't ended.", "products_less_reactants": {"enthalpy_at_298_K_kJ_per_mol": {"ωB97M-V": 453.3, "PBE0-D3(BJ)": 465.7, "r²SCAN-D4": 455.0, "ωB97M(2)": 499.6, "CCSD(T)": 472.4}, "agreement": "The 5 values agree on its sign. They span 46 kJ/mol, or 10% of ωB97M-V's.", "its_parts_kJ_per_mol": {"ωB97M-V electronic energy": 475.7, "spin–orbit shift": -12.8, "PBE0-D3(BJ) zero-point energy": -13.0, "heating to 298 K": 3.5}, "PBE0-D3(BJ)_entropy_at_298_K_J_per_mol_K": 210, "ωB97M-V_Gibbs_energy_at_1_bar_kJ_per_mol": {"298 K": 391, "500 K": 347, "700 K": 304}, "D3(BJ)_dispersion's_part_of_PBE0's_value_kJ_per_mol": 21.7}, "the_broken_bond_in_PBE0-D3(BJ)": {"ligand": "chd", "binds": "by 4 of its 4 possible donor atoms", "distances_Å": {"Ir–C": [2.103, 2.103, 2.119, 2.12]}, "sum_of_those_bonds'_orders": 1.99, "ligand's_intrinsic_charge_e": -0.39, "ligand's_Bader_charge_e": -0.29, "electronic_energy_to_part_the_unrelaxed_fragments_kJ_per_mol": 704, "their_relaxation_afterwards_kJ_per_mol": {"the rest": -10, "the ligand": -204}}, "ceilings_on_the_rate": {"method": "A rough ceiling, as no path was searched: the equilibrium constant, times the rate at which the two products would rejoin if every collision of hard spheres 5 Å across did so, and at most kT/h. A barrier to rejoining, a change of spin or the need to line up makes the real rate lower, perhaps by powers of ten. It's the forward rate alone, in the high-pressure limit, so a small molecule at a reactor's pressure can be far slower, and a surface far faster. The rates aren't checked against measurements, and an error of 10 kJ/mol changes one 8-fold at 300 °C. The methods share their entropies, whose error can be tenfold too, and isn't in the spread.", "200 °C": {"log10_of_the_rate_per_s": {"ωB97M-V": -29.3, "PBE0-D3(BJ)": -30.6, "r²SCAN-D4": -29.5, "ωB97M(2)": -34.4, "CCSD(T)": -31.4}, "spread_across_methods_in_powers_of_ten": 5.1, "in_ωB97M-V": {"set_by": "the products' parting", "ΔH_kJ_per_mol": 452, "log10_of_the_prefactor_of_exp(−ΔH/RT)_per_s": 20.7}}, "300 °C": {"log10_of_the_rate_per_s": {"ωB97M-V": -20.5, "PBE0-D3(BJ)": -21.7, "r²SCAN-D4": -20.7, "ωB97M(2)": -24.8, "CCSD(T)": -22.3}, "spread_across_methods_in_powers_of_ten": 4.2, "in_ωB97M-V": {"set_by": "the products' parting", "ΔH_kJ_per_mol": 451, "log10_of_the_prefactor_of_exp(−ΔH/RT)_per_s": 20.6}}, "400 °C": {"log10_of_the_rate_per_s": {"ωB97M-V": -14.4, "PBE0-D3(BJ)": -15.4, "r²SCAN-D4": -14.6, "ωB97M(2)": -18.0, "CCSD(T)": -15.9}, "spread_across_methods_in_powers_of_ten": 3.6, "in_ωB97M-V": {"set_by": "the products' parting", "ΔH_kJ_per_mol": 450, "log10_of_the_prefactor_of_exp(−ΔH/RT)_per_s": 20.5}}}, "species": [{"species": "IrCp(chd)", "name": "(1,3-cyclohexadiene)(cyclopentadienyl)iridium", "formula": "C11H13Ir", "spin": "singlet", "spins_tried": ["singlet", "triplet"], "starts_relaxed": {"by the learned potential": 54, "by DFT, until clearly higher": 3}, "in_PBE0-D3(BJ)": {"bonds_to_the_centre": [{"ligand": "Cp", "count": 1, "binds": "by 5 of its 5 possible donor atoms", "distances_Å": {"Ir–C": [2.177, 2.188, 2.188, 2.257, 2.257]}, "sum_of_those_bonds'_orders": 1.39, "ligand's_intrinsic_charge_e": -0.37}, {"ligand": "chd", "count": 1, "binds": "by 4 of its 4 possible donor atoms", "distances_Å": {"Ir–C": [2.103, 2.103, 2.119, 2.12]}, "sum_of_those_bonds'_orders": 1.99, "ligand's_intrinsic_charge_e": -0.39}], "angles_degrees": {"Cp–Ir–chd": [175]}, "centre's_charge_e": {"intrinsic": 0.76, "Bader": 0.54}, "dipole_moment_D": 0.93, "highest_filled_level_eV": -5.72, "orbital_gap_eV": 5.52, "zero_point_energy_kJ_per_mol": 551.6, "entropy_at_298_K_J_per_mol_K": 415, "strongest_harmonic_infrared_bands_[cm⁻¹,km/mol]": [[820, 22], [3016, 30], [3031, 122], [3091, 36], [3142, 48]], "atoms_Å": "Ir 0.000 0.000 0.000; C 0.805 0.708 1.986; C -0.309 -0.162 2.160; C 0.029 -1.446 1.628; C 1.348 -1.337 1.086; C 1.829 -0.018 1.323; H 0.854 1.741 2.293; H -1.241 0.096 2.636; H -0.581 -2.333 1.658; H 1.897 -2.130 0.603; H 2.795 0.363 1.036; C -2.471 -0.395 -1.746; C -1.370 -1.176 -2.461; C -0.017 -0.674 -2.010; C 0.247 0.739 -1.954; C -0.781 1.468 -1.287; C -1.851 0.627 -0.820; H -3.134 0.105 -2.463; H -3.102 -1.066 -1.159; H -1.444 -2.242 -2.235; H -1.459 -1.083 -3.550; H 0.822 -1.292 -2.319; H 1.169 1.205 -2.275; H -0.691 2.525 -1.071; H -2.548 1.101 -0.135"}}, {"species": "IrCp", "name": "(cyclopentadienyl)iridium", "formula": "C5H5Ir", "spin": "triplet", "⟨S²⟩_in_ωB97M-V": 2.017, "spins_tried": ["singlet", "triplet", "quintet"], "electronic_energies_of_other_low_spins_over_this_one_kJ_per_mol": {"broken-symmetry singlet (a mixture of spins, with ⟨S²⟩ = 1.01 in ωB97M-V)": {"ωB97M-V": 25.7, "PBE0-D3(BJ)": 28.3, "r²SCAN-D4": 26.3, "ωB97M(2)": 25.9}}, "starts_relaxed": {"by the learned potential": 78, "by DFT, until clearly higher": 4}, "in_PBE0-D3(BJ)": {"bonds_to_the_centre": [{"ligand": "Cp", "count": 1, "binds": "by 5 of its 5 possible donor atoms", "distances_Å": {"Ir–C": [2.088, 2.088, 2.264, 2.265, 2.333]}, "sum_of_those_bonds'_orders": 2.13, "ligand's_intrinsic_charge_e": -0.32}], "centre's_charge_e": {"intrinsic": 0.33, "Bader": 0.13}, "centre's_intrinsic_spin_population": 1.52, "dipole_moment_D": 1.0, "highest_filled_level_eV": -4.93, "orbital_gap_eV": 2.47, "zero_point_energy_kJ_per_mol": 216.4, "entropy_at_298_K_J_per_mol_K": 322, "strongest_harmonic_infrared_bands_[cm⁻¹,km/mol]": [[135, 24], [544, 49], [788, 31], [1123, 25], [1362, 22]], "atoms_Å": "Ir 0.000 0.000 0.000; C -1.245 1.192 1.178; C -0.850 -0.005 1.907; C 0.547 0.110 2.194; C 1.005 1.328 1.633; C -0.082 2.013 1.035; H -2.252 1.457 0.894; H -1.512 -0.781 2.257; H 1.147 -0.612 2.725; H 2.032 1.663 1.625; H -0.038 2.970 0.541"}}, {"species": "chd", "name": "1,3-cyclohexadiene", "formula": "C6H8", "smiles": "C1=CCCC=C1", "spin": "singlet"}], "run_times": ["search over shapes, conformers and spins, with the learned potential OrbMol-v2, 3 runs (11 to 25 atoms): 26 to 219 s each on 4 vCPUs (AMD EPYC).", "PBE0-D3(BJ) relaxations and vibrations, in the DFT code (25 atoms): 384 s on 16 vCPUs (AMD EPYC).", "single points in four functionals, with PBE0's charges and bond orders, in the DFT code (25 atoms): 173 s on 16 vCPUs (AMD EPYC).", "PBE0-D3(BJ) relaxations and vibrations, in the DFT code (11 atoms): 713 s on 8 vCPUs (AMD EPYC).", "single points in four functionals, with PBE0's charges and bond orders, in the DFT code, 2 runs (11 atoms): 210 to 452 s each on 8 vCPUs (AMD EPYC).", "PBE0-D3(BJ) relaxations and vibrations, in the DFT code (14 atoms): 26 s on 4 vCPUs (AMD EPYC).", "single points in four functionals, with PBE0's charges and bond orders, in the DFT code (14 atoms): 58 s on 4 vCPUs (AMD EPYC).", "PBE0 single points without and with spin–orbit coupling, in the DFT code (25 atoms): 31 s on 8 vCPUs (AMD EPYC).", "CCSD(T) in a triple-zeta basis, and MP2 in a quadruple-zeta one, in the DFT code (25 atoms): 52 s on one H200.", "PBE0 single points without and with spin–orbit coupling, in the DFT code, 2 runs (11 to 14 atoms): 6 to 68 s each on 4 vCPUs (AMD EPYC).", "CCSD(T) in a triple-zeta basis, and MP2 in a quadruple-zeta one, in the DFT code, 2 runs (11 to 14 atoms): 39 to 853 s each on 16 vCPUs (AMD EPYC).", "PBE0-D3(BJ) single points of the two unrelaxed fragments, in the DFT code (11 atoms): 28 s on 8 vCPUs (AMD EPYC)."]}